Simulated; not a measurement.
{"formula": "Ca3RhN3", "space_group": "Cmcm", "property": "relaxed structure and formation energy", "method": {"name": "r²SCAN", "program": "dft", "known_error": "On compounds other than oxides and halides in our tests, it missed measured formation enthalpies by 0.06 eV per atom and volumes by 1.6% on average. Its competing phases and elements may have used any of our builds. Put on one zero, their energies agreed within 0.13 meV per atom in nine of ten, but about one magnetic run in fifty ended in another state."}, "notes": ["A learned potential took the relaxation's first steps, and DFT finished it. No distortion of lower symmetry was looked for, except any that an order of spins or orbitals brings, so the crystal may be unstable against one.", "The hull is built from a list of measured and predicted phases of these elements, in the same method. Most of those were relaxed by a learned potential and then loosely by DFT, which in a few left the potential's cell as it was.", "In our tests the cohesive energies of 22 transition metals missed by 0.4 eV per atom on average, and a compound carries its elements' errors in proportion.", "The states at the Fermi level are averaged over about 0.1 eV.", "A label such as Ca1 counts that element's sites, in the structure's order.", "The formation energy is relative to fcc Ca, fcc Rh and N₂ molecules."], "values": {"formation_energy_eV_per_atom": -0.786, "energy_above_hull_meV_per_atom": 11, "cohesive_energy_eV_per_atom": 4.51, "band_gap_eV": 0.0, "states_at_fermi_level_per_eV_per_atom": 0.39, "unenhanced_sommerfeld_coefficient_mJ_per_K2_per_mol_of_atoms": 0.92, "density_g_per_cm3": 4.05, "volume_Å3_per_atom": 15.55, "magnetic_order": "none", "dimensions_of_bonding": 3, "is_polar": false, "nearest_neighbours_Å": {"Rh–N": 1.9, "Ca–N": 2.35}, "neighbours": {"Ca1": "5 N (1 at 2.35, 2 at 2.48 and 2 at 2.51 Å) [CaN₅ square pyramid]", "Ca2": "5 N (4 at 2.42 to 2.48 and 1 at 2.80 Å) [CaN₅ square pyramid]", "Rh": "3 N at 1.90 Å [RhN₃ trigonal plane]", "N1": "1 Rh at 1.90 Å and 5 Ca (1 at 2.35, 2 at 2.42 and 2 at 2.48 Å)", "N2": "1 Rh at 1.90 Å and 5 Ca at 2.45 to 2.80 Å"}, "shortest_distances_of_other_pairs_Å": {"Ca–Rh": 3.11, "Ca–Ca": 3.32}, "lowest_mixture_of_other_formulas": [{"formula": "CaN", "space_group": "C2/m", "share_of_atoms": 0.571, "formation_energy_eV_per_atom": -0.856, "structure_is_by_analogy": true}, {"formula": "CaRhN", "space_group": "P4_2/mmc", "share_of_atoms": 0.429, "formation_energy_eV_per_atom": -0.718, "structure_is_from": "Alexandria"}], "energy_above_that_mixture_meV_per_atom": 11}, "structure": {"cell": {"a": 8.49, "b": 10.347, "c": 4.955}, "sites": [["Ca", "4c", 0, 0.1066, 0.25], ["Ca", "8g", 0.2153, 0.3842, 0.25], ["Rh", "4c", 0, 0.6957, 0.25], ["N", "4c", 0, 0.8798, 0.25], ["N", "8g", 0.2052, 0.6213, 0.25]], "relaxed_in": "r²SCAN", "before_relaxation": {"source": "a calculated one from the Open Quantum Materials Database", "space_group": "Cmcm", "cell": {"a": 8.543, "b": 10.298, "c": 4.961}, "sites": [["Ca", "4c", 0, 0.1066, 0.25], ["Ca", "8g", 0.2166, 0.3824, 0.25], ["Rh", "4c", 0, 0.6931, 0.25], ["N", "4c", 0, 0.8802, 0.25], ["N", "8g", 0.2086, 0.6219, 0.25]]}}, "notes_on_the_results": {"notes": ["Through its 5 N, Ca1 shares edges with 8 Ca, and corners with 4 Ca (Ca–N–Ca 80 to 173°) and 5 Rh. Through its 5 N, Ca2 shares edges with 7 Ca and 1 Rh, and corners with 6 Ca (Ca–N–Ca 80 to 178°) and 3 Rh. Through its 3 N, Rh shares edges with 2 Ca, and corners with 11 Ca.", "Another structure of this formula, one from the Materials Project in space group P6_3/m, lies 42 meV per atom above the crystal.", "The relaxed crystal is itself among the listed phases, one from OQMD.", "No lower state came from starting with parallel or opposed spins."]}, "run_times": {"relaxation_and_ground_state": ["The learned potential PET-MAD, first guess at the structure, which DFT may not use (14 atoms): 16 s on 4 vCPUs (AMD EPYC).", "r²SCAN single point, 3 runs (14 atoms): from 14 s (192 k-points, light settings) to 17 s (48 k-points, spin-polarised) on 4 vCPUs, summing to 46 s.", "r²SCAN single point, 9 runs: from 6 s (14 atoms, 180 k-points, spin-polarised, light settings) to 21 s (28 atoms, 96 k-points, spin-polarised, light settings) on 16 vCPUs (AMD EPYC), summing to 1.9 min.", "r²SCAN relaxation (14 atoms, 192 k-points, 5 steps): 12 s on 16 vCPUs (AMD EPYC).", "r²SCAN single point with band energies (14 atoms, 200 k-points, bands at 185 k-points): 13 s on 16 vCPUs (AMD EPYC).", "Together these used 42 vCPU-minutes."]}}